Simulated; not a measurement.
{"formula": "Ni3Cu", "space_group": "Cmmm", "property": "Bader charges", "method": {"name": "r²SCAN, with Bader's analysis of the density", "program": "our DFT code", "known_error": "In our tests on over 100 crystals, our DFT code's and VASP's mean charges of an element differed by 0.01 e in the median, and by about 0.3 e at most, in perchlorates, where our DFT code's match a calculation with all the electrons."}, "notes": ["A Bader charge is not an oxidation state: in a salt it's usually smaller, and in an alloy it also counts how the atoms share the space.", "Our own script averages the atoms' charges, and gives any maximum of the density on a bond between two like atoms of a non-metal or metalloid to those atoms.", "Electrons between the atoms, as in an electride, count as an atom's unless the density has a maximum there.", "The remaining notes are on the crystal's structure and ground state.", "r²SCAN can give a metal moments that are too large, or that the real one lacks, and can choose the wrong order."], "caution": "The crystal's structure or ground state is in some doubt; see the notes after the results.", "structure": {"cell": {"a": 4.96, "b": 7.008, "c": 2.463}, "sites": [["Ni", "2a", 0, 0, 0], ["Ni", "4f", 0.25, 0.25, 0.5], ["Cu", "2b", 0.5, 0, 0]], "relaxed_in": "r²SCAN", "starting_structure": "a calculated one from the Alexandria database"}, "values": {"mean_charges_e": {"Ni": -0.02, "Cu": 0.05}, "mean_basin_volumes_Å3": {"Ni": 10.8, "Cu": 10.5}}, "ground_state": {"method": "r²SCAN", "program": "our DFT code", "energy_above_hull_meV_per_atom": 45, "magnetic_order": "ferromagnetic"}, "notes_on_the_results": {"notes": ["The remaining notes are on the crystal's structure and ground state.", "Another structure of this formula, one from Alexandria in space group R-3m, lies 19 meV per atom below the crystal."]}, "run_times": {"this_property": ["Our DFT code, r²SCAN single point with Bader charges (4 atoms, 5,040 k-points, spin-polarised): 47 s on 16 vCPUs (AMD EPYC)."]}}